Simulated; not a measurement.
{"material": "amorphous SiO₂/largely crystalline HfO₂ with an oxide layer of C", "family": "dipole layers between amorphous silica and largely crystalline hafnia", "design": {"dopant": "C", "codopant": null, "share": 50}, "added_cations_1e14_per_cm2": {"C": 7.26}, "method": "Learned potentials made this structure. NEP89 quenched the two films, and PET-MAD relaxed them, and then, with every mass set to 25 u, melted the middle of the stack at 5000 K, held it at 3200 K for 4.5 ps, cooled it to 1400 K in 9 ps and then to 100 K, and relaxed it. r²SCAN at 500 eV (PAW, Γ point, dipole correction) then relaxed it for up to 12 steps, towards 0.12 eV/Å. Atoms tagged 0 stayed where the potentials put them, and those tagged 2 moved as one body. The undoped stacks' and crystalline oxides' values were calculated beforehand in the DFT code, with the same PAW files. A threshold shift is the vacuum step of a blank, which is the same stack with a layer of HfO₂, less this stack's. In trials with C alone, no chain of bonds joined the silica to the hafnia in 12 of 16 cells. The shift of such a cell is that of two separate faces with the oxide between them, and not of a bonded gate stack. About half of the carbon was free CO₂.", "check_against_measurements": "This method missed its check: for six elements, differences between mean shifts were 0.32 V off, where 0.25 was allowed and predicting no change gives 0.44. That supports a large change's direction, and not its size. The other quantities are unchecked. No measured shift was compared for C.", "limits": "There is no silicon channel, gate metal or fixed charge, and the layer was put at the interface by hand. The potentials have no explicit long-range electrostatics. PET-MAD's energies favour large dipoles more than r²SCAN's do, so it probably exaggerates differences between layers. The slab's free faces can set its gap. The melt's height is fixed by an assumed volume for each oxide, which the added thickness mostly repeats.", "note": "This is one small glass. Its step scatters from glass to glass by 0.6 to 1.2 V, depending on the layer, so only the mean of many is a prediction. A state's shares are as the DFT code divides it among the atoms, and another division would give other shares.", "zero_of_the_shifts": "The blank only adds HfO₂ to HfO₂, which should shift nothing, yet its vacuum step lies 0.26 ± 0.05 V from that of the stack with no layer, for an unknown cause. So the zero of these shifts is unsure by about that much, and those from the blank were mostly more negative than the measured ones.", "r2SCAN": {"vacuum_step_hafnia_less_silica_eV": -1.101, "slab_gap_eV": 4.524, "highest_filled_state_shares": {"O": 0.96, "Si": 0.0, "Hf": 0.04, "C": 0.0}, "lowest_empty_state_shares": {"O": 0.41, "Si": 0.0, "Hf": 0.59, "C": 0.0}, "threshold_shift_V": -0.443, "largest_force_left_eV_per_angstrom": 3.602, "dopants": {"C": {"effective_coordination_number": 2.09, "oxygen_bond_angstrom": 1.172, "share_of_its_oxygens_on_Si": 0.06, "share_of_its_oxygens_on_Hf": 0.18}}, "Si_O_Si_bridges": 47, "oxygens_on_one_Si": 2, "O_O_bonds": 0}, "structure_from_the_learned_potentials": {"cell_angstrom": [10.5, 10.5, 30.0], "elements": "O Si Si Si O O O Si O O O O O O O Si O O Si Si O O Si O O Si O O Si O Si O Si O Si O O O Si O O O O O Si Si O O O Si O O O O Si O O Si O O O O O Si O Si O Si Si Si O O O O O Hf O Hf O O Hf Hf Hf Hf Hf O O O Hf O O O O Hf O Hf O O O O O O O O O O O O O Hf O Hf Hf O Hf Hf O O O O Hf Hf O O O Hf O O Hf O Hf Hf Hf O O O Hf O O O O Hf O O C C C O O C C O O O O O O O O O C O C O C O O O", "tags": "111010100110101011000100100011101000011111101111011010101000010100111010111121111111212121222221221212221222122122211111211122211122221122122121111111111111111111111111", "positions_angstrom": [[0.5, 7.74, 12.727], [6.314, 9.708, 10.171], [1.722, 7.153, 11.807], [6.634, 8.382, 7.3], [5.549, 2.019, 12.5], [3.826, 2.789, 8.615], [7.714, 10.176, 10.795], [9.465, 2.589, 8.068], [0.504, 2.255, 7.604], [8.666, 6.465, 12.95], [1.342, 7.443, 10.239], [0.215, 10.23, 7.561], [5.504, 8.617, 11.102], [9.564, 5.928, 5.88], [5.358, 0.538, 10.21], [0.152, 10.073, 5.926], [0.467, 3.09, 11.501], [6.992, 3.222, 10.725], [8.408, 1.641, 5.631], [4.251, 2.934, 7.075], [5.741, 6.997, 7.302], [0.707, 4.074, 14.254], [5.97, 5.375, 7.223], [7.142, 5.053, 6.159], [6.688, 5.712, 11.411], [5.689, 0.572, 5.893], [8.088, 7.968, 6.757], [10.138, 7.206, 8.191], [0.077, 1.741, 10.671], [1.666, 5.529, 12.018], [6.23, 4.6, 10.288], [8.391, 1.663, 7.266], [3.503, 3.42, 10.034], [6.766, 9.087, 8.742], [2.854, 0.858, 5.939], [1.548, 0.157, 5.267], [4.211, 0.313, 5.223], [1.258, 1.049, 9.777], [10.361, 6.936, 9.747], [6.488, 6.072, 14.276], [4.624, 4.481, 10.498], [8.816, 9.191, 12.895], [2.101, 4.176, 9.843], [4.683, 4.481, 6.776], [9.404, 7.772, 12.338], [4.393, 8.826, 12.281], [6.368, 10.225, 13.916], [9.405, 2.221, 9.638], [3.076, 2.492, 6.014], [7.027, 2.655, 12.27], [10.289, 5.346, 10.156], [6.43, 4.784, 8.659], [9.288, 7.707, 10.703], [9.149, 4.119, 7.671], [7.273, 5.576, 12.965], [2.651, 0.53, 7.549], [3.142, 7.806, 12.155], [9.586, 7.378, 6.657], [9.504, 0.503, 5.232], [8.792, 3.213, 5.232], [6.974, 1.133, 5.042], [3.421, 2.194, 11.085], [6.045, 9.573, 6.387], [4.573, 1.152, 11.523], [5.433, 1.809, 6.93], [8.686, 4.574, 6.177], [10.114, 0.522, 11.604], [8.619, 0.08, 12.048], [0.97, 4.531, 10.93], [1.196, 0.878, 8.183], [8.074, 1.482, 12.656], [10.424, 8.464, 5.76], [8.339, 2.618, 21.316], [8.725, 10.396, 20.586], [1.461, 2.74, 21.359], [6.546, 6.79, 16.181], [10.168, 1.287, 23.143], [1.582, 6.784, 19.509], [6.604, 8.068, 19.272], [6.588, 5.549, 19.319], [10.211, 9.097, 20.844], [10.222, 3.704, 20.796], [3.07, 9.294, 20.883], [6.604, 9.326, 20.757], [6.668, 5.066, 24.531], [8.676, 5.114, 20.542], [4.919, 9.018, 24.896], [5.012, 2.666, 21.33], [4.919, 7.65, 23.425], [1.499, 0.048, 13.934], [3.163, 3.815, 22.945], [6.667, 6.534, 23.137], [10.171, 3.815, 22.948], [10.167, 5.064, 24.534], [3.165, 1.286, 23.14], [8.268, 1.572, 19.576], [4.915, 3.769, 24.896], [1.42, 9.014, 24.897], [10.206, 7.67, 19.322], [10.166, 6.534, 23.141], [3.432, 2.731, 19.236], [1.42, 3.768, 24.908], [1.417, 0.957, 24.958], [8.417, 0.961, 24.957], [6.649, 2.851, 19.302], [8.414, 6.212, 24.955], [6.674, 3.813, 22.948], [4.918, 0.959, 24.95], [1.134, 5.109, 20.483], [4.918, 2.4, 23.424], [6.675, 9.063, 22.942], [5.003, 1.617, 19.65], [1.417, 7.649, 23.422], [1.416, 6.211, 24.955], [8.418, 7.651, 23.423], [8.216, 6.775, 19.332], [1.934, 1.072, 16.845], [1.485, 7.75, 21.309], [7.445, 3.945, 13.174], [1.34, 10.179, 20.459], [10.168, 10.311, 24.528], [4.879, 6.663, 19.439], [4.655, 10.495, 20.814], [4.935, 7.958, 21.246], [3.169, 6.535, 23.141], [6.67, 10.315, 24.527], [10.17, 9.064, 22.941], [2.931, 8.405, 15.832], [6.672, 4.206, 20.828], [8.333, 7.936, 21.235], [1.417, 2.402, 23.432], [8.42, 2.404, 23.43], [3.167, 10.311, 24.527], [8.423, 3.769, 24.906], [6.34, 8.683, 15.526], [8.122, 6.767, 17.346], [3.166, 5.064, 24.532], [6.671, 1.286, 23.137], [9.893, 2.6, 19.183], [4.919, 6.211, 24.958], [8.421, 9.018, 24.898], [3.077, 4.005, 20.688], [3.167, 9.063, 22.94], [3.159, 5.534, 19.198], [2.631, 4.37, 16.292], [2.29, 7.716, 16.485], [2.863, 0.72, 17.417], [3.904, 10.37, 12.26], [0.137, 9.461, 15.464], [5.952, 3.39, 16.605], [5.958, 9.191, 14.393], [3.151, 8.103, 19.272], [8.337, 1.205, 17.206], [9.446, 4.892, 15.515], [4.84, 5.157, 20.991], [5.223, 2.504, 16.738], [5.051, 6.66, 17.387], [6.607, 0.317, 19.321], [6.707, 4.258, 16.475], [3.504, 4.704, 15.606], [9.008, 1.513, 16.301], [3.804, 0.309, 17.974], [0.808, 10.003, 14.682], [5.005, 8.443, 13.768], [10.32, 4.483, 14.874], [9.649, 1.816, 15.401], [1.747, 4.052, 16.971], [1.609, 7.02, 17.132]]}, "structure_after_r2SCAN": {"cell_angstrom": [10.5, 10.5, 30.0], "elements": "O Si Si Si O O O Si O O O O O O O Si O O Si Si O O Si O O Si O O Si O Si O Si O Si O O O Si O O O O O Si Si O O O Si O O O O Si O O Si O O O O O Si O Si O Si Si Si O O O O O Hf O Hf O O Hf Hf Hf Hf Hf O O O Hf O O O O Hf O Hf O O O O O O O O O O O O O Hf O Hf Hf O Hf Hf O O O O Hf Hf O O O Hf O O Hf O Hf Hf Hf O O O Hf O O O O Hf O O C C C O O C C O O O O O O O O O C O C O C O O O", "tags": "111010100110101011000100100011101000011111101111011010101000010100111010111121111111212121222221221212221222122122211111211122211122221122122121111111111111111111111111", "positions_angstrom": [[0.455, 7.686, 12.721], [6.307, 9.696, 10.169], [1.701, 7.136, 11.812], [6.634, 8.382, 7.3], [5.554, 1.995, 12.507], [3.826, 2.789, 8.615], [7.717, 10.141, 10.778], [9.465, 2.589, 8.068], [0.504, 2.255, 7.604], [8.573, 6.48, 12.985], [1.323, 7.414, 10.246], [0.215, 10.23, 7.561], [5.491, 8.622, 11.117], [9.564, 5.928, 5.88], [5.354, 0.528, 10.215], [0.152, 10.073, 5.926], [0.483, 3.071, 11.512], [6.93, 3.163, 10.661], [8.408, 1.641, 5.631], [4.251, 2.934, 7.075], [5.741, 6.997, 7.302], [-0.134, 3.715, 14.26], [5.97, 5.375, 7.223], [7.142, 5.053, 6.159], [6.735, 5.7, 11.292], [5.689, 0.572, 5.893], [8.088, 7.968, 6.757], [10.138, 7.206, 8.191], [0.089, 1.736, 10.668], [1.664, 5.511, 12.041], [6.21, 4.566, 10.25], [8.391, 1.663, 7.266], [3.493, 3.418, 10.031], [6.766, 9.087, 8.742], [2.854, 0.858, 5.939], [1.548, 0.157, 5.267], [4.211, 0.313, 5.223], [1.27, 1.047, 9.774], [10.346, 6.91, 9.746], [6.24, 5.935, 14.043], [4.612, 4.481, 10.496], [8.812, 9.183, 12.877], [2.094, 4.176, 9.852], [4.683, 4.481, 6.776], [9.362, 7.742, 12.336], [4.366, 8.828, 12.285], [6.378, 10.18, 14.095], [9.416, 2.225, 9.642], [3.076, 2.492, 6.014], [7.021, 2.626, 12.208], [10.282, 5.323, 10.171], [6.43, 4.784, 8.659], [9.261, 7.666, 10.702], [9.149, 4.119, 7.671], [7.229, 5.543, 12.852], [2.651, 0.53, 7.549], [3.107, 7.824, 12.149], [9.586, 7.378, 6.657], [9.504, 0.503, 5.232], [8.792, 3.213, 5.232], [6.974, 1.133, 5.042], [3.423, 2.196, 11.086], [6.045, 9.573, 6.387], [4.568, 1.152, 11.52], [5.433, 1.809, 6.93], [8.686, 4.574, 6.177], [10.133, 0.498, 11.584], [8.636, 0.061, 12.011], [0.967, 4.516, 10.948], [1.196, 0.878, 8.183], [8.064, 1.459, 12.594], [10.424, 8.464, 5.76], [7.805, 1.886, 20.79], [8.191, 9.669, 20.036], [0.932, 2.023, 20.826], [6.108, 6.508, 15.935], [9.636, 0.575, 22.61], [1.048, 6.066, 18.974], [6.111, 7.383, 18.726], [6.065, 4.86, 18.832], [9.696, 8.397, 20.314], [9.694, 2.975, 20.269], [2.542, 8.593, 20.351], [6.072, 8.633, 20.217], [6.136, 4.354, 23.998], [8.146, 4.386, 20.067], [4.387, 8.306, 24.362], [4.482, 1.933, 20.777], [4.387, 6.938, 22.892], [1.357, -0.384, 14.145], [2.631, 3.103, 22.412], [6.135, 5.822, 22.604], [9.639, 3.103, 22.415], [9.635, 4.352, 24.001], [2.634, 0.574, 22.607], [7.723, 0.864, 19.034], [4.383, 3.057, 24.363], [0.888, 8.302, 24.364], [9.693, 6.962, 18.812], [9.635, 5.822, 22.608], [2.882, 2.051, 18.693], [0.888, 3.056, 24.375], [0.885, 0.245, 24.425], [7.885, 0.249, 24.424], [6.116, 2.151, 18.762], [7.882, 5.5, 24.422], [6.143, 3.101, 22.415], [4.387, 0.247, 24.417], [0.591, 4.395, 19.955], [4.386, 1.688, 22.891], [6.143, 8.351, 22.409], [4.464, 0.913, 19.071], [0.885, 6.937, 22.889], [0.884, 5.499, 24.422], [7.886, 6.939, 22.89], [7.72, 6.053, 18.905], [0.9, 0.542, 17.08], [0.959, 7.042, 20.776], [7.495, 3.931, 13.051], [0.811, 9.482, 19.93], [9.636, 9.599, 23.995], [4.347, 5.955, 18.96], [4.126, 9.791, 20.27], [4.414, 7.256, 20.713], [2.637, 5.823, 22.608], [6.138, 9.603, 23.994], [9.638, 8.352, 22.408], [2.656, 7.628, 15.373], [6.132, 3.476, 20.304], [7.81, 7.223, 20.72], [0.885, 1.69, 22.898], [7.888, 1.692, 22.896], [2.635, 9.599, 23.994], [7.891, 3.057, 24.373], [6.224, 8.52, 15.578], [7.703, 6.078, 16.915], [2.634, 4.352, 23.999], [6.139, 0.574, 22.604], [9.361, 1.862, 18.669], [4.387, 5.499, 24.425], [7.889, 8.306, 24.365], [2.542, 3.297, 20.175], [2.635, 8.351, 22.407], [2.645, 4.826, 18.707], [1.702, 3.476, 16.476], [1.98, 6.949, 16.006], [1.895, 0.098, 17.432], [3.898, 10.38, 12.276], [-0.026, 8.827, 15.465], [5.182, 2.37, 16.125], [5.907, 9.128, 14.48], [2.61, 7.382, 18.761], [7.86, 0.355, 16.761], [8.568, 3.695, 15.731], [4.314, 4.436, 20.492], [4.651, 1.39, 16.402], [4.513, 6.08, 16.91], [6.064, -0.392, 18.791], [5.742, 3.306, 15.857], [2.692, 3.419, 15.85], [8.59, 0.642, 15.89], [2.893, -0.441, 17.719], [0.656, 9.472, 14.785], [4.971, 8.44, 13.768], [9.458, 3.707, 14.987], [9.31, 0.912, 15.034], [0.679, 3.545, 17.057], [1.224, 6.283, 16.604]]}, "run_times": ["melt and quench of 2 cells with the learned potential PET-MAD, 64 runs (168 atoms): 2,936 to 5,599 s each on 4 vCPUs (AMD EPYC).", "r²SCAN relaxation, 125 runs (168 atoms): 223 to 1,000 s each on 16 vCPUs (AMD EPYC, Intel Xeon).", "HSE06 single point, 3 runs (168 atoms): 396 to 629 s each on 16 vCPUs (AMD EPYC).", "r²SCAN relaxation (168 atoms): 431 s on 16 vCPUs (AMD EPYC)."]}